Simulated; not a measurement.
{"material": "amorphous Mg₀.₉Ge₀.₁O₁.₁ on 4H-SiC", "family": "amorphous insulators on GaN and silicon carbide", "design": {"channel": "4H-SiC", "host": "Mg", "guest": "Ge", "share": 0.1, "nitrogen": 0}, "what": "one cell of amorphous Mg₀.₉Ge₀.₁O₁.₁", "formula": "Mg55Ge6O67", "method": "Quenched from the melt with the learned potential PET-MAD, which also gave the vibrations, and relaxed with its cell in r²SCAN (our DFT code). The gap with vibrations is from one snapshot, so its difference from the gap at rest is noisy. A gap is at Γ. It passes over one filled level for every 20 anions, and up to as many empty ones that are spread over fewer than ten atoms. The optical permittivity is from r²SCAN in VASP.", "check_against_measurements": {"summary": "Barriers for holes were compared with 18 photoemission values from three groups, mostly of simple oxides on GaN. A change of insulator within one group's values was 0.63 eV off, against 1.03 eV for predicting no change, but among the metal oxides alone it was hardly better than predicting no change. Barriers for electrons failed the same check (1.6 eV off, no better than no change), and oxynitrides, the interface's own dipole and the other properties are unchecked.", "properties": {"barrier for holes": {"bar": "missed, with an error in a change of 0.63 eV, where 0.5 was allowed and predicting no change gives 1.03", "least_change_taken_as_resolved": "0.65 eV"}}, "failed": {"barrier for electrons": "an error in a change of 1.63 eV, against a bar of 0.50 and 1.60 for predicting no change"}}, "known_limit": "Against 12 measured cases on GaN and SiC, ten of this method's conduction edges were within about 0.8 eV, as often high as low. MgO's was about 3 eV too low, and that of an oxide of Al and Ti 1.5 eV too high. So a change in the barrier for electrons between insulators was no better than predicting none.", "caveats": ["By our own rule, a cell is partly crystallised if its cations' strongest Bragg peak is over half a perfect crystal's. Glassy ones have 0.15 to 0.4 of it, and some lie between.", "The hybrid's gaps of these glasses can miss those of real films by about 2 eV either way. Silica's is 9.9 eV against a measured 8.9 (Afanas'ev and Stesmans, 2000), and MgO's barriers on GaN are 2.3 eV for holes and 0.1 for electrons, against a measured 1.2 and 2.8 (Supardan and colleagues, 2019)."], "quench_ps": 14.4, "partly_crystallised": false, "density_g_cm3": 3.137, "optical_permittivity_zz": 2.876, "gap_ev": {"r2scan": 3.325, "hse06": 4.338, "dielectric_dependent_pbe0": 6.009, "dielectric_dependent_pbe0_with_vibrations": 5.884}, "cations": {"Ge": {"anions_around": 4.0, "median_bond_angstrom": 1.757}, "Mg": {"anions_around": 4.691, "median_bond_angstrom": 2.035}}, "largest_force_left_ev_angstrom": 0.06, "structure_from_learned_potential": {"lattice_angstrom": [[11.564, 0.0, 0.0], [0.0, 11.564, 0.0], [0.0, 0.0, 11.564]], "sites_fractional": [["O", 0.3013, 0.0351, 0.3993], ["O", 0.0902, 0.5005, 0.203], ["Ge", 0.7357, 0.4407, 0.1946], ["O", 0.1513, 0.6891, 0.7508], ["O", 0.479, 0.4829, 0.0389], ["Mg", 0.8831, 0.7173, 0.9253], ["O", 0.0898, 0.182, 0.3144], ["Mg", 0.5217, 0.8187, 0.2542], ["O", 0.3147, 0.7626, 0.9519], ["Mg", 0.8215, 0.5192, 0.703], ["O", 0.3318, 0.013, 0.9709], ["Mg", 0.3868, 0.6, 0.9479], ["O", 0.6641, 0.2596, 0.6066], ["Mg", 0.6002, 0.8948, 0.8153], ["O", 0.0567, 0.3848, 0.4121], ["Ge", 0.3284, 0.0017, 0.8215], ["O", 0.3047, 0.7975, 0.5712], ["Mg", 0.1507, 0.0981, 0.7109], ["Mg", 0.281, 0.1575, 0.0535], ["O", 0.1459, 0.1506, 0.9165], ["Mg", 0.7754, 0.9564, 0.3153], ["Ge", 0.1339, 0.2922, 0.8575], ["Mg", 0.6602, 0.1069, 0.9073], ["Mg", 0.4282, 0.8726, 0.0277], ["O", 0.427, 0.8978, 0.7737], ["O", 0.8989, 0.9273, 0.4352], ["Mg", 0.4604, 0.3062, 0.2827], ["O", 0.9118, 0.9188, 0.7026], ["O", 0.1925, 0.3034, 0.0945], ["Mg", 0.1588, 0.3437, 0.2655], ["Mg", 0.3689, 0.7133, 0.4322], ["O", 0.9024, 0.1854, 0.5972], ["O", 0.3173, 0.4088, 0.2757], ["O", 0.0575, 0.782, 0.5493], ["O", 0.6875, 0.8074, 0.3181], ["O", 0.4126, 0.6127, 0.7782], ["Mg", 0.9717, 0.6039, 0.1261], ["O", 0.686, 0.064, 0.2041], ["Mg", 0.6882, 0.8333, 0.0376], ["Mg", 0.0487, 0.8272, 0.7497], ["Mg", 0.6732, 0.1893, 0.3131], ["Mg", 0.9435, 0.0189, 0.5717], ["O", 0.5062, 0.1478, 0.3348], ["Mg", 0.7831, 0.6807, 0.2575], ["Mg", 0.3064, 0.7531, 0.7774], ["Mg", 0.182, 0.1502, 0.4494], ["Mg", 0.0037, 0.5259, 0.3492], ["O", 0.9458, 0.6939, 0.3505], ["O", 0.2331, 0.4055, 0.861], ["O", 0.5789, 0.9741, 0.9859], ["O", 0.4202, 0.944, 0.1889], ["O", 0.6078, 0.8048, 0.661], ["O", 0.1111, 0.0431, 0.561], ["Mg", 0.1357, 0.9769, 0.962], ["Mg", 0.849, 0.9755, 0.8492], ["Mg", 0.0506, 0.2089, 0.0699], ["O", 0.7961, 0.2902, 0.3903], ["O", 0.316, 0.13, 0.747], ["O", 0.1864, 0.9424, 0.7928], ["O", 0.7499, 0.8276, 0.8794], ["Mg", 0.6376, 0.3545, 0.7709], ["O", 0.8004, 0.7285, 0.5416], ["Mg", 0.9627, 0.8487, 0.1016], ["O", 0.5483, 0.7593, 0.087], ["Mg", 0.8216, 0.306, 0.9486], ["Mg", 0.169, 0.6924, 0.0047], ["Mg", 0.0355, 0.5727, 0.7889], ["O", 0.4937, 0.4054, 0.4238], ["Mg", 0.8258, 0.0992, 0.1165], ["Mg", 0.6427, 0.7761, 0.485], ["O", 0.6304, 0.3287, 0.22], ["Ge", 0.924, 0.7833, 0.4763], ["O", 0.0961, 0.2593, 0.7133], ["O", 0.6835, 0.0303, 0.7617], ["O", 0.6548, 0.5073, 0.6691], ["O", 0.1379, 0.9067, 0.332], ["O", 0.7422, 0.4267, 0.0466], ["O", 0.8374, 0.7273, 0.0962], ["O", 0.152, 0.0454, 0.1225], ["Mg", 0.0422, 0.0287, 0.2634], ["O", 0.4332, 0.2345, 0.1112], ["Mg", 0.5255, 0.0724, 0.1387], ["Mg", 0.3393, 0.3956, 0.0915], ["Mg", 0.9339, 0.3106, 0.7104], ["Mg", 0.9493, 0.2795, 0.3198], ["O", 0.9098, 0.2379, 0.1586], ["O", 0.0861, 0.7429, 0.142], ["O", 0.4935, 0.8882, 0.4262], ["Ge", 0.4495, 0.0372, 0.4194], ["Mg", 0.7887, 0.7887, 0.7048], ["O", 0.9022, 0.9703, 0.1935], ["Mg", 0.3868, 0.2182, 0.6265], ["O", 0.0117, 0.3362, 0.9399], ["O", 0.9961, 0.8729, 0.934], ["Mg", 0.2602, 0.5729, 0.2364], ["O", 0.828, 0.1144, 0.9502], ["O", 0.8877, 0.6624, 0.7686], ["O", 0.4642, 0.3534, 0.6893], ["Mg", 0.5353, 0.5564, 0.3688], ["Mg", 0.5263, 0.6064, 0.1397], ["O", 0.807, 0.371, 0.7923], ["Mg", 0.3396, 0.4644, 0.7282], ["O", 0.7168, 0.0838, 0.4649], ["O", 0.8636, 0.5055, 0.2464], ["Mg", 0.6292, 0.0869, 0.6207], ["O", 0.6513, 0.5627, 0.2449], ["Mg", 0.4537, 0.8785, 0.6043], ["Mg", 0.1049, 0.7511, 0.305], ["Mg", 0.1193, 0.4559, 0.0304], ["Mg", 0.3244, 0.4195, 0.4556], ["Mg", 0.5462, 0.6365, 0.6711], ["Mg", 0.2626, 0.9714, 0.2396], ["Mg", 0.1834, 0.9045, 0.4968], ["Mg", 0.1193, 0.3869, 0.5736], ["O", 0.4702, 0.065, 0.5707], ["O", 0.2109, 0.6486, 0.3866], ["Mg", 0.5745, 0.3427, 0.0438], ["Ge", 0.7799, 0.2151, 0.5182], ["O", 0.2623, 0.5537, 0.0602], ["O", 0.6269, 0.2647, 0.9115], ["O", 0.0268, 0.5937, 0.9633], ["Mg", 0.1828, 0.6597, 0.5767], ["O", 0.2668, 0.2732, 0.5197], ["O", 0.9878, 0.4651, 0.6608], ["O", 0.2496, 0.5016, 0.5866], ["O", 0.429, 0.6593, 0.2757], ["O", 0.5186, 0.6551, 0.501], ["Mg", 0.571, 0.4008, 0.5678]]}, "structure_after_r2scan": {"lattice_angstrom": [[11.368, -0.079, -0.337], [-0.079, 11.283, 0.337], [-0.337, 0.337, 11.758]], "sites_fractional": [["O", 0.2998, 0.0717, 0.3753], ["O", 0.0669, 0.4503, 0.2053], ["Ge", 0.7219, 0.4575, 0.2011], ["O", 0.1387, 0.6611, 0.8007], ["O", 0.4651, 0.4893, 0.0373], ["Mg", 0.8691, 0.7083, 0.9379], ["O", 0.0714, 0.1788, 0.2951], ["Mg", 0.518, 0.8229, 0.2543], ["O", 0.3079, 0.7589, 0.9543], ["Mg", 0.8224, 0.554, 0.6699], ["O", 0.3321, 0.011, 0.9611], ["Mg", 0.3576, 0.5898, 0.9377], ["O", 0.6869, 0.2872, 0.5888], ["Mg", 0.6035, 0.9135, 0.8191], ["O", 0.0574, 0.3611, 0.4281], ["Ge", 0.3287, 0.9996, 0.8145], ["O", 0.2992, 0.799, 0.5951], ["Mg", 0.1332, 0.0974, 0.7073], ["Mg", 0.2869, 0.1293, 0.0699], ["O", 0.1247, 0.1313, 0.8931], ["Mg", 0.7866, 0.9479, 0.3093], ["Ge", 0.1708, 0.2826, 0.8558], ["Mg", 0.6844, 0.1271, 0.9059], ["Mg", 0.4227, 0.8682, 0.0301], ["O", 0.4336, 0.9013, 0.7758], ["O", 0.9023, 0.9126, 0.4389], ["Mg", 0.4657, 0.3168, 0.2767], ["O", 0.9124, 0.9245, 0.7048], ["O", 0.1803, 0.2724, 0.067], ["Mg", 0.1679, 0.3049, 0.229], ["Mg", 0.3218, 0.6575, 0.5075], ["O", 0.9181, 0.203, 0.6177], ["O", 0.3119, 0.3943, 0.2478], ["O", 0.054, 0.761, 0.5762], ["O", 0.6851, 0.8053, 0.3293], ["O", 0.4107, 0.6143, 0.779], ["Mg", 0.9589, 0.5894, 0.1426], ["O", 0.6972, 0.0707, 0.2091], ["Mg", 0.7001, 0.8483, 0.0406], ["Mg", 0.0321, 0.8051, 0.7676], ["Mg", 0.6835, 0.1899, 0.3161], ["Mg", 0.9248, 0.0244, 0.5636], ["O", 0.5234, 0.1671, 0.3505], ["Mg", 0.7826, 0.6833, 0.2675], ["Mg", 0.2963, 0.7572, 0.7751], ["Mg", 0.1607, 0.1699, 0.4446], ["Mg", 0.0387, 0.5143, 0.3616], ["O", 0.9539, 0.6814, 0.3678], ["O", 0.2969, 0.369, 0.8726], ["O", 0.5983, 0.9959, 0.9839], ["O", 0.4236, 0.955, 0.1794], ["O", 0.61, 0.8154, 0.6591], ["O", 0.1003, 0.0471, 0.5541], ["Mg", 0.1538, 0.9546, 0.9597], ["Mg", 0.8493, 0.9842, 0.8389], ["Mg", 0.014, 0.1934, 0.0061], ["O", 0.8133, 0.2906, 0.3749], ["O", 0.3082, 0.132, 0.7391], ["O", 0.1882, 0.9271, 0.7849], ["O", 0.7511, 0.8345, 0.882], ["Mg", 0.6553, 0.3731, 0.7645], ["O", 0.7982, 0.7107, 0.5529], ["Mg", 0.9821, 0.8428, 0.1081], ["O", 0.56, 0.7771, 0.0921], ["Mg", 0.8121, 0.3684, 0.9683], ["Mg", 0.1429, 0.686, 0.9855], ["Mg", 0.9928, 0.5366, 0.8261], ["O", 0.4787, 0.4213, 0.4142], ["Mg", 0.8319, 0.1074, 0.118], ["Mg", 0.6323, 0.7818, 0.4885], ["O", 0.6305, 0.3311, 0.2132], ["Ge", 0.9242, 0.7656, 0.4868], ["O", 0.1204, 0.2748, 0.7116], ["O", 0.6919, 0.0534, 0.7631], ["O", 0.6538, 0.5233, 0.6629], ["O", 0.153, 0.8884, 0.3521], ["O", 0.7218, 0.4772, 0.0538], ["O", 0.8385, 0.7344, 0.1089], ["O", 0.1624, 0.0045, 0.1247], ["Mg", 0.0589, 0.0161, 0.2622], ["O", 0.4369, 0.2292, 0.1], ["Mg", 0.5384, 0.0761, 0.1226], ["Mg", 0.3283, 0.3804, 0.0611], ["Mg", 0.9507, 0.3287, 0.7282], ["Mg", 0.9527, 0.3142, 0.2804], ["O", 0.9017, 0.2724, 0.1063], ["O", 0.0956, 0.7097, 0.1571], ["O", 0.4915, 0.9058, 0.4275], ["Ge", 0.4469, 0.0562, 0.4208], ["Mg", 0.7831, 0.7983, 0.708], ["O", 0.9107, 0.9658, 0.192], ["Mg", 0.3893, 0.22, 0.6234], ["O", 0.0401, 0.3561, 0.8944], ["O", 0.0202, 0.8366, 0.9445], ["Mg", 0.2565, 0.572, 0.2075], ["O", 0.8609, 0.1, 0.955], ["O", 0.8883, 0.6744, 0.7767], ["O", 0.4832, 0.3488, 0.6861], ["Mg", 0.5102, 0.5809, 0.3617], ["Mg", 0.5208, 0.6171, 0.1278], ["O", 0.8292, 0.4139, 0.8017], ["Mg", 0.3607, 0.4545, 0.731], ["O", 0.752, 0.09, 0.4871], ["O", 0.8586, 0.5046, 0.2601], ["Mg", 0.642, 0.109, 0.614], ["O", 0.6395, 0.5722, 0.2551], ["Mg", 0.4514, 0.8872, 0.6034], ["Mg", 0.1167, 0.7336, 0.3164], ["Mg", 0.0876, 0.4352, 0.0404], ["Mg", 0.3027, 0.4228, 0.4202], ["Mg", 0.5415, 0.6464, 0.6771], ["Mg", 0.2778, 0.9502, 0.256], ["Mg", 0.1671, 0.8948, 0.5206], ["Mg", 0.1349, 0.3773, 0.5752], ["O", 0.474, 0.0754, 0.5717], ["O", 0.2082, 0.5941, 0.3756], ["Mg", 0.5679, 0.3528, 0.038], ["Ge", 0.8068, 0.2382, 0.5154], ["O", 0.2306, 0.5343, 0.0403], ["O", 0.6552, 0.2898, 0.9194], ["O", 0.9809, 0.5701, 0.9848], ["Mg", 0.121, 0.6097, 0.6451], ["O", 0.2698, 0.2812, 0.5155], ["O", 0.9954, 0.4889, 0.6542], ["O", 0.2528, 0.5146, 0.5975], ["O", 0.4118, 0.6669, 0.2451], ["O", 0.4978, 0.6585, 0.5049], ["Mg", 0.5682, 0.4172, 0.5571]]}, "run_times": ["r²SCAN and HSE06 on the channel's crystal in our DFT code (8 atoms): 8 s on 16 vCPUs (Intel Xeon).", "melt, quench and vibrations of the glass with PET-MAD, 6 runs (128 atoms): 1,660 to 3,538 s each on 4 vCPUs (AMD EPYC, Intel Xeon).", "r²SCAN relaxation of the glass in our DFT code, 6 runs (128 atoms): 88 to 801 s each on 16 vCPUs (AMD EPYC, Intel Xeon).", "levels of the glass in our DFT code, once with HSE06 and twice with dielectric-dependent PBE0, 6 runs (128 atoms): 299 to 597 s each on 16 vCPUs (AMD EPYC, Intel Xeon).", "melt and quench of the insulator on the channel with PET-MAD, 10 runs (300 atoms): 1,069 to 2,062 s each on 16 vCPUs (AMD EPYC).", "r²SCAN relaxation of the stack in our DFT code, 10 runs (396 atoms): 227 to 1,207 s each on 16 vCPUs (AMD EPYC, Intel Xeon)."]}